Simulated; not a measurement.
{"formula": "BN", "space_group": "F-43m", "property": "surface energy and band edges", "of": {"face": "(3 3 1)", "terminations": ["N, with B at 0.21 Å beneath it as cut", "B, with N at 0.21 Å beneath it as cut"]}, "method": {"name": "r²SCAN on a slab", "program": "dft"}, "notes": ["The cut breaks 21.1 B–N (1.56 Å) bonds per nm², for the two new faces together.", "The slab's two sides differ, so its energy and stress are their means, and any pair of numbers is in the order of the terminations.", "The slab is bare and stoichiometric. A learned potential (PET-OMat) chose its cut.", "The remaining notes are on the crystal's structure and ground state.", "The measured crystal that matches it was made under high pressure, and may be only metastable at normal pressure.", "A real form can lie above another if it is made at high pressure or temperature. DFT can also misrank two forms, as r²SCAN puts rutile above anatase, and hcp Co above bcc.", "The gap in r²SCAN is typically 20 to 30% too narrow, by our tests."], "caution": "Some of these results are doubtful; see the notes after them.", "values": {"mean_surface_energy_J_per_m2": null, "ionisation_energy_eV": null, "electron_affinity_eV": null}, "structure": {"cell": {"a": 3.61}, "sites": [["B", "4a", 0, 0, 0], ["N", "4c", 0.25, 0.25, 0.25]], "relaxed_in": "r²SCAN", "starting_structure": "a measured one from the Crystallography Open Database", "slab": {"atoms": 44, "thickness_A": 18.2, "surface_cell": {"a": 2.55, "b": 5.71, "gamma": 77.1}}}, "ground_state": {"method": "r²SCAN", "program": "dft", "energy_above_hull_meV_per_atom": 59, "magnetic_order": "none"}, "notes_on_the_results": {"notes": ["As cut, the slab has an electric field inside, from a polar cut or from charge that passes between its sides, and it wasn't relaxed. Another termination of this face needn't have one. Such a field tilts a slab's levels, and makes its energy depend on its thickness. So its figures are unreliable, and none is given as a value.", "The remaining notes are on the crystal's structure and ground state.", "The crystal lies 59 meV per atom above another structure of this formula, a measured one (COD 9008997) in space group P6_3/mmc, whose strongest bonds, judged by their lengths, form layers."], "on_the_method": {"known_error": "None applies, since it gives no value."}}, "run_times": {"this_property": ["The learned potential PET-OMat, screening and relaxations of candidate slabs, 2 runs (at most 128 atoms): 1.9 min (1 face) and 2.7 min (7 faces) on 16 vCPUs (AMD EPYC).", "r²SCAN relaxation in a fixed cell, 4 runs (cell with vacuum): from 20 s (32 atoms, 35 k-points, 4 steps) to 87 s (48 atoms, 21 k-points, 7 steps) on 16 vCPUs, summing to 3.4 min.", "r²SCAN single point, 8 runs: from 1 s (2 atoms, 912 k-points) to 34 s (32 atoms, 48 k-points, cell with vacuum) on 4 vCPUs, summing to 1.8 min.", "r²SCAN single point, 4 runs: from 15 s (2 atoms, 17,380 k-points) to 3.3 min (44 atoms, 220 k-points, cell with vacuum) on 16 vCPUs, summing to 4.6 min.", "r²SCAN single point with band energies, 2 runs (cell with vacuum): 22 s (32 atoms, 48 k-points, bands at 57 k-points) and 80 s (64 atoms, 24 k-points, bands at 38 k-points) on 16 vCPUs.", "r²SCAN single point with band energies, 2 runs (2 atoms, bands at 1 k-point): 1 s (432 k-points) and 1 s (8×8×8 k-mesh) on 4 vCPUs (AMD EPYC).", "HSE06 single point with band energies (2 atoms, 432 k-points, bands at 1 k-point): 2 s on 16 vCPUs (Intel Xeon).", "HSE06 single point, 2 runs (cell with vacuum): 27 s (24 atoms, 20 k-points) and 93 s (48 atoms, 10 k-points) on 16 vCPUs.", "Together these used 4.5 vCPU-hours.", "These runs were for 3 cuts of its faces together."]}}